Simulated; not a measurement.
{"series": "Responses to fields and strains: AlN with n La on cation sites, in a cell of 48 formula units, with the dopants in quasi-random arrangement 3, stress-free", "what_changes": "the number n", "about": "These values are gathered from the members' own records, and the series may have further members that aren't given here. A pair of members is compared in the methods that have both. The methods disagree on it if two put it in opposite orders, each by more than any stated margin, and it's otherwise too close to tell if one is within that margin. Signs are counted likewise. A percentage is null where the mean size is within the margin. Agreement between methods doesn't show that they're right.", "quantities": [{"quantity": "the wurtzite phase's static permittivity along c", "methods_and_checks": ["DFT, for one domain at 0 K, from structures that the learned potential PET-MAD proposed. Each functional has its own relaxations. Against measurements, the static permittivity of stress-free cells in r²SCAN+rVV10 had errors of −35 to +15% (9 values) in AlN and its alloys."], "members": [{"member": "n = 0 (Al48N48)", "r²SCAN+rVV10": 9.15, "r²SCAN": 9.17, "PBEsol": 9.79, "LDA": 9.53, "HSE06": 9.15}, {"member": "n = 4 (Al44La4N48)", "r²SCAN+rVV10": 11.97, "r²SCAN": 11.89, "PBEsol": 12.76, "LDA": 12.64, "HSE06": 11.61}, {"member": "n = 8 (Al40La8N48)", "r²SCAN+rVV10": 13.01, "r²SCAN": 13.09, "PBEsol": 13.93, "LDA": 13.63, "HSE06": 12.79}, {"member": "n = 12 (Al36La12N48)", "r²SCAN+rVV10": 15.93, "r²SCAN": 17.08, "PBEsol": 17.74, "LDA": 16.39, "HSE06": 15.37}], "agreement": {"margin": 0.05, "all methods": {"on_each_member's_sign": {"agree": 4, "disagree": 0}, "on_each_pair's_order": {"agree": 6, "disagree": 0}}, "r²SCAN against r²SCAN+rVV10": {"on_each_member's_sign": {"agree": 4, "disagree": 0}, "on_each_pair's_order": {"agree": 6, "disagree": 0}, "mean_difference": 0.292, "mean_absolute_difference_as_percent_of_the_mean_size": 2.7, "mean_absolute_difference_in_changes_between_members_as_percent_of_their_mean_size": 17.5}, "PBEsol against r²SCAN+rVV10": {"on_each_member's_sign": {"agree": 4, "disagree": 0}, "on_each_pair's_order": {"agree": 6, "disagree": 0}, "mean_difference": 1.04, "mean_absolute_difference_as_percent_of_the_mean_size": 8.3, "mean_absolute_difference_in_changes_between_members_as_percent_of_their_mean_size": 17.0}, "LDA against r²SCAN+rVV10": {"on_each_member's_sign": {"agree": 4, "disagree": 0}, "on_each_pair's_order": {"agree": 6, "disagree": 0}, "mean_difference": 0.533, "mean_absolute_difference_as_percent_of_the_mean_size": 4.3, "mean_absolute_difference_in_changes_between_members_as_percent_of_their_mean_size": 4.8}, "HSE06 against r²SCAN+rVV10": {"on_each_member's_sign": {"agree": 4, "disagree": 0}, "on_each_pair's_order": {"agree": 6, "disagree": 0}, "mean_difference": -0.285, "mean_absolute_difference_as_percent_of_the_mean_size": 2.3, "mean_absolute_difference_in_changes_between_members_as_percent_of_their_mean_size": 8.5}}}, {"quantity": "the wurtzite phase's e33, in C/m²", "methods_and_checks": ["DFT, for one domain at 0 K, from structures that the learned potential PET-MAD proposed. Each functional has its own relaxations. Against measurements, the constants e of stress-free cells in r²SCAN+rVV10 had errors of −13 to +24% (14 values) in AlN and its alloys."], "members": [{"member": "n = 0 (Al48N48)", "r²SCAN+rVV10": 1.51, "r²SCAN": 1.46, "PBEsol": 1.59, "LDA": 1.64, "HSE06": 1.53}, {"member": "n = 4 (Al44La4N48)", "r²SCAN+rVV10": 1.62, "r²SCAN": 1.56, "PBEsol": 1.71, "LDA": 1.79, "HSE06": 1.6}, {"member": "n = 8 (Al40La8N48)", "r²SCAN+rVV10": 1.38, "r²SCAN": 1.34, "PBEsol": 1.49, "LDA": 1.54, "HSE06": 1.39}, {"member": "n = 12 (Al36La12N48)", "r²SCAN+rVV10": 1.53, "r²SCAN": 1.85, "PBEsol": 1.97, "LDA": 1.65, "HSE06": 1.48}], "agreement": {"margin": 0.015, "all methods": {"on_each_member's_sign": {"agree": 4, "disagree": 0}, "on_each_pair's_order": {"agree": 4, "disagree": 2}}, "r²SCAN against r²SCAN+rVV10": {"on_each_member's_sign": {"agree": 4, "disagree": 0}, "on_each_pair's_order": {"agree": 5, "disagree": 1}, "mean_difference": 0.0425, "mean_absolute_difference_as_percent_of_the_mean_size": 7.8, "mean_absolute_difference_in_changes_between_members_as_percent_of_their_mean_size": 155.4}, "PBEsol against r²SCAN+rVV10": {"on_each_member's_sign": {"agree": 4, "disagree": 0}, "on_each_pair's_order": {"agree": 5, "disagree": 1}, "mean_difference": 0.18, "mean_absolute_difference_as_percent_of_the_mean_size": 11.9, "mean_absolute_difference_in_changes_between_members_as_percent_of_their_mean_size": 148.6}, "LDA against r²SCAN+rVV10": {"on_each_member's_sign": {"agree": 4, "disagree": 0}, "on_each_pair's_order": {"agree": 5, "disagree": 0, "too_close_to_tell": 1}, "mean_difference": 0.145, "mean_absolute_difference_as_percent_of_the_mean_size": 9.6, "mean_absolute_difference_in_changes_between_members_as_percent_of_their_mean_size": 24.3}, "HSE06 against r²SCAN+rVV10": {"on_each_member's_sign": {"agree": 4, "disagree": 0}, "on_each_pair's_order": {"agree": 5, "disagree": 1}, "mean_difference": -0.01, "mean_absolute_difference_as_percent_of_the_mean_size": 1.7, "mean_absolute_difference_in_changes_between_members_as_percent_of_their_mean_size": 32.4}}}, {"quantity": "the wurtzite phase's d33 with its plane clamped, in pm/V", "methods_and_checks": ["DFT, for one domain at 0 K, from structures that the learned potential PET-MAD proposed. Each functional has its own relaxations. Against measurements, the constants d of stress-free cells in r²SCAN+rVV10 had errors of −22 to +28% (9 values) in AlN and its alloys."], "members": [{"member": "n = 0 (Al48N48)", "r²SCAN+rVV10": 3.92, "r²SCAN": 3.81, "PBEsol": 4.48, "LDA": 4.43, "HSE06": 4.02}, {"member": "n = 4 (Al44La4N48)", "r²SCAN+rVV10": 4.9, "r²SCAN": 4.71, "PBEsol": 5.58, "LDA": 5.59, "HSE06": 4.86}, {"member": "n = 8 (Al40La8N48)", "r²SCAN+rVV10": 4.59, "r²SCAN": 4.5, "PBEsol": 5.33, "LDA": 5.23, "HSE06": 4.68}, {"member": "n = 12 (Al36La12N48)", "r²SCAN+rVV10": 6.18, "r²SCAN": 8.11, "PBEsol": 8.92, "LDA": 6.73, "HSE06": 5.94}], "agreement": {"margin": 0.05, "all methods": {"on_each_member's_sign": {"agree": 4, "disagree": 0}, "on_each_pair's_order": {"agree": 6, "disagree": 0}}, "r²SCAN against r²SCAN+rVV10": {"on_each_member's_sign": {"agree": 4, "disagree": 0}, "on_each_pair's_order": {"agree": 6, "disagree": 0}, "mean_difference": 0.385, "mean_absolute_difference_as_percent_of_the_mean_size": 11.8, "mean_absolute_difference_in_changes_between_members_as_percent_of_their_mean_size": 90.0}, "PBEsol against r²SCAN+rVV10": {"on_each_member's_sign": {"agree": 4, "disagree": 0}, "on_each_pair's_order": {"agree": 6, "disagree": 0}, "mean_difference": 1.18, "mean_absolute_difference_as_percent_of_the_mean_size": 24.1, "mean_absolute_difference_in_changes_between_members_as_percent_of_their_mean_size": 93.1}, "LDA against r²SCAN+rVV10": {"on_each_member's_sign": {"agree": 4, "disagree": 0}, "on_each_pair's_order": {"agree": 6, "disagree": 0}, "mean_difference": 0.598, "mean_absolute_difference_as_percent_of_the_mean_size": 12.2, "mean_absolute_difference_in_changes_between_members_as_percent_of_their_mean_size": 8.9}, "HSE06 against r²SCAN+rVV10": {"on_each_member's_sign": {"agree": 4, "disagree": 0}, "on_each_pair's_order": {"agree": 6, "disagree": 0}, "mean_difference": -0.0225, "mean_absolute_difference_as_percent_of_the_mean_size": 2.4, "mean_absolute_difference_in_changes_between_members_as_percent_of_their_mean_size": 16.2}}}, {"quantity": "the wurtzite phase's thickness coupling kt², in %", "methods_and_checks": ["DFT, for one domain at 0 K, from structures that the learned potential PET-MAD proposed. Each functional has its own relaxations. Against measurements, the coupling of stress-free cells in r²SCAN+rVV10 had errors of −4 to +94% (7 values) in AlN and its alloys."], "members": [{"member": "n = 0 (Al48N48)", "r²SCAN+rVV10": 6.8, "r²SCAN": 6.4, "PBEsol": 7.6, "LDA": 7.9, "HSE06": 7.1}, {"member": "n = 4 (Al44La4N48)", "r²SCAN+rVV10": 7.0, "r²SCAN": 6.5, "PBEsol": 7.8, "LDA": 8.2, "HSE06": 7.0}, {"member": "n = 8 (Al40La8N48)", "r²SCAN+rVV10": 5.2, "r²SCAN": 4.9, "PBEsol": 6.0, "LDA": 6.2, "HSE06": 5.4}, {"member": "n = 12 (Al36La12N48)", "r²SCAN+rVV10": 6.3, "r²SCAN": 9.0, "PBEsol": 10.0, "LDA": 7.1, "HSE06": 6.1}], "agreement": {"margin": 0.15, "all methods": {"on_each_member's_sign": {"agree": 4, "disagree": 0}, "on_each_pair's_order": {"agree": 3, "disagree": 2, "too_close_to_tell": 1}}, "r²SCAN against r²SCAN+rVV10": {"on_each_member's_sign": {"agree": 4, "disagree": 0}, "on_each_pair's_order": {"agree": 3, "disagree": 2, "too_close_to_tell": 1}, "mean_difference": 0.375, "mean_absolute_difference_as_percent_of_the_mean_size": 15.4, "mean_absolute_difference_in_changes_between_members_as_percent_of_their_mean_size": 164.4}, "PBEsol against r²SCAN+rVV10": {"on_each_member's_sign": {"agree": 4, "disagree": 0}, "on_each_pair's_order": {"agree": 4, "disagree": 2}, "mean_difference": 1.52, "mean_absolute_difference_as_percent_of_the_mean_size": 24.1, "mean_absolute_difference_in_changes_between_members_as_percent_of_their_mean_size": 147.5}, "LDA against r²SCAN+rVV10": {"on_each_member's_sign": {"agree": 4, "disagree": 0}, "on_each_pair's_order": {"agree": 6, "disagree": 0}, "mean_difference": 1.02, "mean_absolute_difference_as_percent_of_the_mean_size": 16.2, "mean_absolute_difference_in_changes_between_members_as_percent_of_their_mean_size": 22.0}, "HSE06 against r²SCAN+rVV10": {"on_each_member's_sign": {"agree": 4, "disagree": 0}, "on_each_pair's_order": {"agree": 5, "disagree": 0, "too_close_to_tell": 1}, "mean_difference": 0.075, "mean_absolute_difference_as_percent_of_the_mean_size": 2.8, "mean_absolute_difference_in_changes_between_members_as_percent_of_their_mean_size": 28.8}}}, {"quantity": "the wurtzite phase's C33, in GPa", "methods_and_checks": ["DFT, for one domain at 0 K, from structures that the learned potential PET-MAD proposed. Each functional has its own relaxations. Against measurements, the stiffness of stress-free cells in r²SCAN+rVV10 had errors of −16 to +14% (19 values) in AlN and its alloys."], "members": [{"member": "n = 0 (Al48N48)", "r²SCAN+rVV10": 384.0, "r²SCAN": 384.0, "PBEsol": 354.0, "LDA": 371.0, "HSE06": 381.0}, {"member": "n = 4 (Al44La4N48)", "r²SCAN+rVV10": 332.0, "r²SCAN": 331.0, "PBEsol": 306.0, "LDA": 320.0, "HSE06": 330.0}, {"member": "n = 8 (Al40La8N48)", "r²SCAN+rVV10": 300.0, "r²SCAN": 297.0, "PBEsol": 279.0, "LDA": 294.0, "HSE06": 297.0}, {"member": "n = 12 (Al36La12N48)", "r²SCAN+rVV10": 247.0, "r²SCAN": 229.0, "PBEsol": 220.0, "LDA": 246.0, "HSE06": 249.0}], "agreement": {"margin": 1.5, "all methods": {"on_each_member's_sign": {"agree": 4, "disagree": 0}, "on_each_pair's_order": {"agree": 6, "disagree": 0}}, "r²SCAN against r²SCAN+rVV10": {"on_each_member's_sign": {"agree": 4, "disagree": 0}, "on_each_pair's_order": {"agree": 6, "disagree": 0}, "mean_difference": -5.5, "mean_absolute_difference_as_percent_of_the_mean_size": 1.7, "mean_absolute_difference_in_changes_between_members_as_percent_of_their_mean_size": 12.6}, "PBEsol against r²SCAN+rVV10": {"on_each_member's_sign": {"agree": 4, "disagree": 0}, "on_each_pair's_order": {"agree": 6, "disagree": 0}, "mean_difference": -26.0, "mean_absolute_difference_as_percent_of_the_mean_size": 8.2, "mean_absolute_difference_in_changes_between_members_as_percent_of_their_mean_size": 6.3}, "LDA against r²SCAN+rVV10": {"on_each_member's_sign": {"agree": 4, "disagree": 0}, "on_each_pair's_order": {"agree": 6, "disagree": 0}, "mean_difference": -8.0, "mean_absolute_difference_as_percent_of_the_mean_size": 2.5, "mean_absolute_difference_in_changes_between_members_as_percent_of_their_mean_size": 9.5}, "HSE06 against r²SCAN+rVV10": {"on_each_member's_sign": {"agree": 4, "disagree": 0}, "on_each_pair's_order": {"agree": 6, "disagree": 0}, "mean_difference": -1.5, "mean_absolute_difference_as_percent_of_the_mean_size": 0.8, "mean_absolute_difference_in_changes_between_members_as_percent_of_their_mean_size": 3.6}}}]}